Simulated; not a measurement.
{"formula": "SrCoF4", "space_group": "P2_1", "property": "relaxed structure and formation energy", "method": {"name": "r²SCAN+U (U = 2.3 eV on Co)", "program": "dft", "known_error": "On oxides and halides with a U in our tests, it missed measured formation enthalpies by 0.03 eV per atom and volumes by 1% on average. Its competing phases and elements may have used any of our builds. Put on one zero, their energies agreed within 0.13 meV per atom in nine of ten, but about one magnetic run in fifty ended in another state."}, "notes": ["The hull is built from a list of measured and predicted phases of these elements, in the same method. Most of those were relaxed by a learned potential and then loosely by DFT, which in a few left the potential's cell as it was.", "The energies of the metals with a U, and of O₂, F₂ and Cl₂, each have a shift that is fitted to measured formation enthalpies.", "In our tests on fluorides of Cr and Co, the method favoured the metal's higher valence by about 0.2 eV per metal atom, which bears on the energy above the hull.", "A label such as F1 counts that element's sites, in the structure's order.", "The formation energy is relative to fcc Sr (ferromagnetic in r²SCAN, unlike the real metal; the moments lower that metal by about 8 meV per Sr atom), Co's fitted energy and F₂'s fitted energy.", "Its gap is called direct or indirect in the zone of the magnetic cell, which is twice as large as the crystal's primitive cell and folds its bands.", "In our tests on five chlorides and bromides, the gap in r²SCAN with a U was up to 1.5 eV too narrow. We have tested no fluoride, whose gap may be several eV too narrow.", "r²SCAN+U can choose the wrong magnetic order, or give one to a crystal that really has none.", "With a U, an order of the d orbitals can distort a crystal far more than it really does."], "caution": "Some of these results are doubtful; see the notes after them.", "values": {"formation_energy_eV_per_atom": -3.28, "energy_above_hull_meV_per_atom": 28, "band_gap_eV": 3.96, "gap_is_direct": true, "least_direct_gap_eV": 3.96, "density_g_per_cm3": 4.46, "volume_Å3_per_atom": 13.8, "magnetic_order": "antiferromagnetic", "kind_of_order_is_decided_in_this_method": true, "net_moment_μB_per_formula_unit": 0.0, "dimensions_of_bonding": 3, "is_polar": true, "nearest_neighbours_Å": {"Co–F": 2.01, "Sr–F": 2.45}, "neighbours": {"Sr": "9 F at 2.45 to 2.89 Å [1 more F at 3.42 Å]", "Co": "6 F at 2.01 to 2.07 Å [CoF₆ octahedron, angles 77 to 99°]", "F1": "2 Co at 2.02 Å (173° apart) and 1 Sr at 2.60 Å", "F2": "1 Co at 2.05 Å and 3 Sr (1 at 2.45, 1 at 2.52 and 1 at 2.55 Å)", "F3": "1 Co at 2.01 Å and 3 Sr (2 at 2.51 and 1 at 2.89 Å)", "F4": "2 Co at 2.01 and 2.07 Å (136° apart) and 2 Sr at 2.71 and 2.77 Å"}, "shortest_distances_of_other_pairs_Å": {"Sr–Co": 3.38, "Co–Co": 3.78}, "lowest_mixture_of_other_formulas": [{"formula": "CoF2", "space_group": "P4_2/mnm", "share_of_atoms": 0.5, "formation_energy_eV_per_atom": -2.363, "structure_is_from": "the Materials Project"}, {"formula": "SrF2", "space_group": "Fm-3m", "share_of_atoms": 0.5, "formation_energy_eV_per_atom": -4.254, "structure_is_from": "the Materials Project"}], "energy_above_that_mixture_meV_per_atom": 28}, "structure": {"cell": {"a": 4.036, "b": 5.639, "c": 7.531, "beta": 104.96}, "sites": [["Sr", "2a", 0.1596, 0, 0.3177], ["Co", "2a", 0.4114, 0.0566, 0.8269], ["F", "2a", 0.0881, 0.5776, 0.1734], ["F", "2a", 0.2921, 0.255, 0.5904], ["F", "2a", 0.335, 0.7638, 0.6696], ["F", "2a", 0.4681, 0.4007, 0.9251]], "relaxed_in": "r²SCAN+U (U = 2.3 eV on Co)", "before_relaxation": {"source": "a calculated one from the Open Quantum Materials Database", "space_group": "Cmc2_1", "cell": {"a": 3.998, "b": 13.884, "c": 5.577}, "sites": [["Sr", "4a", 0, 0.1512, 0], ["Co", "4a", 0, 0.4096, 0.0539], ["F", "4a", 0, 0.0769, 0.5739], ["F", "4a", 0, 0.2902, 0.2596], ["F", "4a", 0, 0.3326, 0.7579], ["F", "4a", 0, 0.4622, 0.3969]]}}, "notes_on_the_results": {"notes": ["DFT reaches this structure both by itself and after a learned potential has taken the relaxation's first steps. No distortion of lower symmetry was looked for, except any that an order of spins or orbitals brings, so the crystal may be unstable against one.", "The crystal's relaxation began in space group Cmc2_1 with 12 atoms in the primitive cell, and didn't keep that symmetry.", "Through its 9 F, Sr shares faces with 2 Sr and 2 Co, edges with 4 Sr and 1 Co, and corners with 4 Co. Through its 6 F, Co shares faces with 2 Sr, an edge with 1 Sr, and corners with 4 Sr and 4 Co (Co–F–Co 136 to 173°).", "Another structure of this formula, one built by analogy with a form of BaCoF₄, in space group Cmc2_1, is level with the crystal, and has nearly the same volume.", "Occupations of the d shells' natural orbitals, out of 1 for each spin, with U = 2.3 eV on Co: Co, majority 1.00 × 4, 0.99 and minority 1.00 × 2, 0.09 × 2, 0.03.", "The electrons with a U may settle in several states, and this is the lowest that a search found in this cell. The orbitals with a U have less symmetry than the starting structure, and the atoms were free to follow."]}, "run_times": {"relaxation_and_ground_state": ["The learned potential PET-OMat, first guess at the structure, which DFT may not use (12 atoms): 9 s on 4 vCPUs (AMD EPYC).", "r²SCAN+U single point, 20 runs: from 10 s (12 atoms, 60 k-points, light settings) to 45 s (12 atoms, 60 k-points, spin-polarised) on 4 vCPUs (Intel Xeon), summing to 8.8 min.", "r²SCAN+U single point, 5 runs (24 atoms, spin-polarised): from 8 s (24 k-points, light settings) to 49 s (120 k-points) on 16 vCPUs, summing to 89 s.", "r²SCAN+U search for the lowest filling of the orbitals, 5 runs (spin-polarised, light settings): from 27 s (24 atoms, 12 k-points) to 6.6 min (12 atoms, 36 k-points) on 4 vCPUs (Intel Xeon), summing to 22 min.", "r²SCAN+U relaxation, 2 runs (12 atoms, 48 k-points, spin-polarised, 5 steps): 41 to 42 s each on 4 vCPUs (Intel Xeon).", "r²SCAN+U relaxation, 5 runs (12 atoms, spin-polarised): from 9 s (60 k-points, 4 steps) to 36 s (240 k-points, 2 steps) on 16 vCPUs, summing to 1.8 min.", "r²SCAN+U single point with band energies, 2 runs (24 atoms, 120 k-points, spin-polarised): 22 s (bands at 21 k-points) and 76 s (bands at 76 k-points) on 16 vCPUs.", "Together these used 3.5 vCPU-hours."]}}